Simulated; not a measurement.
{"formula": "SrNb2V2O11", "space_group": "Cm", "property": "core-level binding energy in X-ray photoemission", "of": {"line": "V 2p3/2"}, "method": {"name": "HSE06 without the valence electrons' spin–orbit coupling, with a core electron taken out of one atom in a supercell of 48 atoms, and the valence electrons relaxed (ΔSCF)", "program": "dft", "known_error": "In our tests without moments, this calculation in HSE06 put 15 measured lines of elements past Ti too low by 0.4 to 2.8 eV, so only differences between one element's crystals should be set against measurements."}, "notes": ["The hole leaves the supercell charged. The DFT code adds 0.51 eV for its periodic images, with the electrons' permittivity of 4.1 to 4.8 that it gives in r²SCAN.", "Counted from the valence band's top, an energy tells as much of that top as of the atom's charge, and a spectrum that is counted from the Fermi level would lie higher.", "The sites of V are numbered as the structure lists them, and a value without a site is the mean over its atoms.", "The energies are the calculation's own, with no measured line to set their scale. In the supercell, the DFT code's search for a lower state of the electrons was off. Satellites, vibrations and surfaces are left out.", "The remaining notes are on the crystal's structure and ground state.", "In our tests on thirteen oxides of pentavalent V, the gap in r²SCAN was from 13% narrower than the measured one to 30% wider, and more often wider."], "structure": {"cell": {"a": 9.526, "b": 5.552, "c": 9.504, "beta": 109.22}, "sites": [["Sr", "2a", 0, 0, 0], ["Nb", "2a", 0.0863, 0, 0.3896], ["Nb", "2a", 0.8271, 0, 0.6116], ["V", "2a", 0.3659, 0, 0.185], ["V", "2a", 0.5735, 0, 0.8157], ["O", "2a", 0.2326, 0, 0.2714], ["O", "2a", 0.2718, 0, 1.0063], ["O", "2a", 0.5986, 0, -0.0057], ["O", "2a", 0.7466, 0, 0.7896], ["O", "2a", 0.9269, 0, 0.4687], ["O", "4b", 0.192, 0.2505, 0.5164], ["O", "4b", 0.4745, 0.2593, 0.2262], ["O", "4b", 0.4743, 0.2592, 0.7445]], "relaxed_in": "r²SCAN", "starting_structure": "a calculated one from the Open Quantum Materials Database"}, "values": {"binding_energy_from_the_valence_band_top_eV": 513.95, "binding_energy_from_the_valence_band_top_by_site_eV": {"V1": 513.96, "V2": 513.95}, "counted_from": "the valence band's top"}, "ground_state": {"method": "r²SCAN", "program": "dft", "energy_above_hull_meV_per_atom": 0, "magnetic_order": "none"}, "notes_on_the_results": {"notes": ["The same calculation in plain r²SCAN gives a mean of 517.01 eV. Part of that difference is the core's own, and alike in all of the element's crystals."]}, "run_times": {"this_property": ["HSE06 single point (16 atoms, 18 k-points): 16 s on 16 vCPUs (Intel Xeon).", "r²SCAN DFPT permittivity and Born charges with their ground state (16 atoms, 81 k-points, further k-points of its own for the field's response): 20 s on 16 vCPUs (AMD EPYC).", "pydefect, image-charge correction: 1 s on 4 vCPUs (Intel Xeon).", "HSE06 ΔSCF core-level binding energy from a ground state and a spin-polarised core-hole run, 2 runs (48 atoms, 6 k-points): 16 to 18 min each on 16 vCPUs.", "r²SCAN single point (16 atoms, 18 k-points): 9 s on 4 vCPUs (AMD EPYC).", "r²SCAN ΔSCF core-level binding energy from a ground state and a spin-polarised core-hole run, 2 runs (48 atoms, 6 k-points): 35 to 68 s each on 16 vCPUs.", "Together these used 9.7 vCPU-hours."]}}